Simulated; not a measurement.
{"formula": "BiNiO(AsO4)", "space_group": "P-1", "property": "orbital make-up of the electronic states", "method": {"name": "r²SCAN+U (U = 2.4 eV on Ni), with Löwdin's projections of the states", "program": "our DFT code", "known_error": "In our tests on eleven compounds of Cr to Ni, VASP's U, which acts on other orbitals than our DFT code's, gave the d states 1 to 9 points more of the valence edge, in one made the lowest empty state another band's, and moved the d states' centre up by up to 0.4 eV and the anion's p down by up to 0.6 in the five where those were compared, while another choice of orbitals often changes a share by 10 to 60% of itself."}, "notes": ["Our DFT code projects the states on free atoms' orbitals, made orthogonal by Löwdin's method, and our own script averages over energy, so counts and shares are approximate.", "A shell's centre is the mean energy of the middle 80% of its filled states, over all its element's atoms, and its marks are the means around their 10% and 90% points. Its count includes its share of the bonds, so a formally empty shell has one too.", "What a shell has below the lowest energy that is counted, as in the 2s bands of N, O and F, is left out, so its count can be short.", "Energies are from the valence-band top, and states are counted down to −12 eV, or −17 for Bi 6s and As 4s. A shell may have gaps between its marks, so its centre is a mean and needn't be a level. Weight in a distant band can pull a mark far out, and the centre too.", "The U lowers the filled states of the shell that it acts on and raises the empty ones, so these figures depend on its size.", "The shares of the highest filled and the lowest empty state are means over any states that are degenerate with them. Those within 0.3 eV can differ, since a flatter band nearby can outweigh that state.", "The rest of the states lies in shells that aren't named, such as most elements' outer s, or in no orbital, as between the atoms. Most metals' empty p shells aren't projected on, so their neighbours' counts and shares take in part of that weight.", "These states are calculated without spin–orbit coupling, which would split Bi 6p.", "The remaining notes are on the crystal's structure and ground state.", "In our tests on oxides of divalent Mn or Ni, the gap in r²SCAN with a U was mostly too narrow, by up to 1.8 eV.", "With spin–orbit coupling a gap in r²SCAN+U is usually too narrow, so it needn't be nearer the real one than the gap without.", "r²SCAN+U can choose the wrong magnetic order, or give one to a crystal that really has none."], "caution": "The crystal's structure or ground state is in some doubt; see the notes after the results.", "values": {"filled_shells": {"Bi 6s": {"electrons_per_atom": 1.7, "centre_eV": -8.21, "lower_mark_eV": -10.4, "upper_mark_eV": -1.3}, "Bi 6p": {"electrons_per_atom": 1.4, "centre_eV": -3.61, "lower_mark_eV": -6.5, "upper_mark_eV": -1.0}, "Ni 3d": {"electrons_per_atom": 8.2, "centre_eV": -2.3, "lower_mark_eV": -4.9, "upper_mark_eV": -0.6}, "As 4s": {"electrons_per_atom": 0.5, "centre_eV": -8.82, "lower_mark_eV": -10.0, "upper_mark_eV": -6.5}, "As 4p": {"electrons_per_atom": 1.2, "centre_eV": -5.09, "lower_mark_eV": -6.1, "upper_mark_eV": -2.5}, "O 2p": {"electrons_per_atom": 5.0, "centre_eV": -2.84, "lower_mark_eV": -6.4, "upper_mark_eV": -0.7}}, "shares_within_0.3_eV_of_the_valence_band_top_percent": {"O 2p": 66, "Ni 3d": 22, "Bi 6s": 6, "Bi 6p": 4, "the rest": 2}, "shares_within_0.3_eV_of_the_conduction_band_bottom_percent": {"Bi 6p": 39, "Ni 3d": 24, "O 2p": 13, "As 4s": 7, "As 4p": 1, "the rest": 16}, "shares_of_the_highest_filled_state_percent": {"O 2p": 62, "Ni 3d": 22, "Bi 6s": 9, "Bi 6p": 6, "the rest": 1}, "shares_of_the_lowest_empty_state_percent": {"Bi 6p": 40, "Ni 3d": 26, "O 2p": 9, "As 4s": 8, "As 4p": 2, "the rest": 15}}, "structure": {"cell": {"a": 5.249, "b": 6.73, "c": 6.842, "alpha": 111.31, "beta": 107.18, "gamma": 95.77}, "sites": [["Bi", "2i", 0.0948, 0.2656, 0.0345], ["Ni", "2i", 0.3323, 0.8647, 0.7379], ["As", "2i", 0.3419, 0.3127, 0.6109], ["O", "2i", 0.0826, 0.2754, 0.3745], ["O", "2i", 0.2326, 0.1515, 0.7255], ["O", "2i", 0.2691, -0.0013, 0.0475], ["O", "2i", 0.3675, 0.7383, 0.4299], ["O", "2i", 0.4159, 0.5817, 0.7967]], "relaxed_in": "r²SCAN+U (U = 2.4 eV on Ni)", "starting_structure": "a measured one from the Crystallography Open Database"}, "ground_state": {"method": "r²SCAN+U", "program": "our DFT code", "energy_above_hull_meV_per_atom": 0, "magnetic_order": "antiferromagnetic"}, "notes_on_the_results": {"notes": ["The remaining notes are on the crystal's structure and ground state.", "The ground state's band edges weren't searched for again with spin–orbit coupling, so its gap with that may be too wide."]}, "run_times": {"this_property": ["Our DFT code, r²SCAN+U single point with density of states (32 atoms, 48 k-points, 504-point k-mesh for the density of states, spin-polarised): 3.4 min on 16 vCPUs (AMD EPYC)."]}}